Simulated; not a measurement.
{"formula": "NaBr", "space_group": "Fm-3m", "property": "sound speeds, the Debye temperature, and rough estimates of the thermal conductivity", "method": {"name": "Christoffel's equation for sound, starting from the crystal as relaxed in rev-vdW-DF2", "program": "VASP 6.6.1", "run_in": "rev-vdW-DF2", "by_quantity": ["Debye temperature, longitudinal speed of sound, transverse speed of sound: rev-vdW-DF2, from the elastic constants"], "in_general": "The elastic constants, from strained cells in the ground state's own method, give the speeds and the Debye temperature. Cahill's model gives the conductivity of a glass, and Slack's formula a rough one for the crystal, with no scattering calculated and the anharmonicity guessed from Poisson's ratio. In our test on 51 measured crystals, with r²SCAN's elastic constants, Slack's was typically off by a factor of 2.6, either way. The ground state's own program gives the stresses. Our own scripts fit the elastic constants to them, and apply the published formulas."}, "structure": {"cell": {"a": 5.952}, "sites": [["Na", "4a", 0, 0, 0], ["Br", "4b", 0.5, 0.5, 0.5]], "relaxed_in": "rev-vdW-DF2", "starting_structure": "a measured one from the Crystallography Open Database"}, "values": {"longitudinal_sound_speed_of_a_polycrystal_in_km/s": 3.47, "shear_sound_speed_of_a_polycrystal_in_km/s": 2.0, "Debye_mean_of_the_sound_speeds_in_km/s": 2.2, "highest_sound_speed_in_any_direction_in_km/s": 3.81, "lowest_sound_speed_in_any_direction_in_km/s": 1.76, "acoustic_impedance_of_a_polycrystal_in_MRayl": 11.3, "Debye_temperature_from_the_elastic_constants_in_K": 221, "least_lattice_thermal_conductivity_at_300_K_by_Cahill's_model_in_W/(m_K)": 0.45, "lattice_thermal_conductivity_at_300_K_by_Slack's_formula_in_W/(m_K)": 4.9}, "notes_on_the_results": {"notes": ["Sound, from the elastic constants by VASP's rev-vdW-DF2: in a polycrystal 3.47 km/s lengthwise and 2.00 in shear, from a bulk modulus of 21.7 GPa, a shear modulus of 13.0 GPa and a density of 3.24 g/cm³. Its acoustic impedance is 11.3 MRayl.", "The three waves' speeds in km/s are 3.81, 1.76 and 1.76 along a. Over all directions they range from 1.76 to 3.81.", "Debye temperature: 221 K, from a mean speed of 2.20 km/s, which is over the single crystal's directions and weights the slowest waves most.", "Cahill's model gives 0.45 W/(m K) at 300 K for the conductivity that its lattice would have as a glass, which is roughly the least that it could have.", "Slack's formula gives 4.9 W/(m K) at 300 K, for 2 atoms in the primitive cell and a Grüneisen parameter of 1.50, which is only guessed from Poisson's ratio, 0.25. No scattering of phonons was calculated."]}, "run_times": {"this_calculation": ["The learned potential PET-OMat, finite-difference Hessian to precondition DFT's relaxation, 2 runs (2 atoms): 1 s each on 4 vCPUs (AMD EPYC).", "VASP, rev-vdW-DF2 relaxation in a fixed cell for the elastic constants, 2 runs (2 atoms, 7×7×7 k-mesh, 1 step): 18 to 45 s each on 16 vCPUs.", "Together these used 17 vCPU-minutes."]}}